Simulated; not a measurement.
{"formula": "CrAlGe", "space_group": "Fdd2", "property": "orbital make-up of the electronic states", "method": {"name": "r²SCAN, with Löwdin's projections of the states", "program": "our DFT code", "known_error": "In our tests on 61 crystals, our DFT code and VASP agreed within 0.05 eV on a centre and 1 point on a share nine times in ten, but another choice of orbitals often changes a share by 10 to 60% of itself, and typically moves a centre by 0.1 eV, or by 0.3 for an early metal's d and 0.7 for a metal's p."}, "notes": ["Our DFT code projects the states on free atoms' orbitals, made orthogonal by Löwdin's method, and our own script averages over energy, so counts and shares are approximate.", "A shell's centre is the mean energy of the middle 80% of its filled states, over all its element's atoms, and its marks are the means around their 10% and 90% points. Its count includes its share of the bonds, so a formally empty shell has one too.", "Energies are from the Fermi level, and states are counted down to −17 eV. A shell may have gaps between its marks, so its centre is a mean and needn't be a level. Weight in a distant band can pull a mark far out, and the centre too.", "Densities of states are of both spins, and are converged to about 5%, except beside narrow peaks and in dips. Those at the Fermi level are averaged over about 0.1 eV, so beside a steep edge they take in its tail.", "The rest of the states lies in shells that aren't named, such as most elements' outer s, or in no orbital, as between the atoms. Most metals' empty p shells aren't projected on, so their neighbours' counts and shares take in part of that weight.", "The remaining notes are on the crystal's structure and ground state.", "r²SCAN puts the magnetic metals Cr, Fe and Co too low in energy beside many of their compounds, so one that has been made can seem unstable, most of all where that element is among its competing phases.", "r²SCAN can give a metal moments that are too large, or that the real one lacks, and can choose the wrong order.", "r²SCAN's large moments on Cr made several metals' volumes over 5% too large in our tests."], "caution": "The crystal's structure or ground state is in some doubt; see the notes after the results.", "structure": {"cell": {"a": 4.772, "b": 8.831, "c": 8.377}, "sites": [["Cr", "8a", 0, 0, 0], ["Al", "8a", 0, 0, 0.3377], ["Ge", "8a", 0, 0, 0.6659]], "relaxed_in": "r²SCAN", "starting_structure": "a calculated one from the Alexandria database"}, "values": {"filled_shells": {"Cr 3d": {"electrons_per_atom": 5.2, "centre_eV": -2.17, "lower_mark_eV": -4.6, "upper_mark_eV": -0.7}, "Al 3p": {"electrons_per_atom": 2.1, "centre_eV": -4.72, "lower_mark_eV": -10.7, "upper_mark_eV": -1.2}, "Ge 4s": {"electrons_per_atom": 1.3, "centre_eV": -8.85, "lower_mark_eV": -11.7, "upper_mark_eV": -3.0}, "Ge 4p": {"electrons_per_atom": 2.9, "centre_eV": -4.08, "lower_mark_eV": -7.9, "upper_mark_eV": -1.3}}, "states_at_the_fermi_level_per_eV_per_atom": 0.39, "mean_states_per_eV_per_atom_in_ranges_from_the_fermi_level": {"−1.5 to 0 eV": 0.52, "−0.3 to 0 eV": 0.47, "0 to 0.3 eV": 0.43, "0 to 1.5 eV": 0.46}, "shares_at_the_fermi_level_percent": {"Cr 3d": 67, "Al 3p": 12, "Ge 4p": 9, "Ge 4s": 3, "the rest": 8}, "states_at_the_fermi_level_per_eV_per_atom_of_its_element": {"Cr 3d": 0.79, "Al 3p": 0.14, "Ge 4s": 0.039, "Ge 4p": 0.11}}, "ground_state": {"method": "r²SCAN", "program": "our DFT code", "energy_above_hull_meV_per_atom": 108, "magnetic_order": "antiferromagnetic"}, "notes_on_the_results": {"notes": ["Within 1.5 eV of the Fermi level the density of states, per eV and atom and averaged over about 0.1 eV, is highest (0.82) at −1.25 eV. Within 1.5 eV of the Fermi level it is lowest (0.048) at +0.80 eV.", "The remaining notes are on the crystal's structure and ground state.", "Another structure of this formula, one built by analogy with a form of MnAlGe, in space group P4/nmm, lies 50 meV per atom below the crystal."]}, "run_times": {"this_property": ["Our DFT code, r²SCAN single point with density of states (6 atoms, 800 k-points, 4,860-point k-mesh for the density of states, spin-polarised): 1.8 min on 16 vCPUs (AMD EPYC)."]}}